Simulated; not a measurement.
{"series": "Selective deposition: SiH₃(NiPr₂) [(diisopropylamino)silane], after aniline, on two surfaces. The first is each member in turn, and the second is amorphous SiO₂ with 4.1 OH per nm²", "what_changes": "the first surface", "about": "These values are gathered from the members' own records, and the series may have further members that aren't given here. A pair of members is compared in the methods that have both. The methods disagree on it if two put it in opposite orders, each by more than any stated margin, and it's otherwise too close to tell if one is within that margin. Signs are counted likewise. A percentage is null where the mean size is within the margin. Agreement between methods doesn't show that they're right.", "quantities": [{"quantity": "the inhibitor's binding energy on the first clean surface less that on the second, in eV, which is negative where the first binds it more strongly", "methods_and_checks": ["Plane-wave PAW DFT, on periodic slabs. Learned potentials quenched any glass and proposed the poses and paths, and r²SCAN+rVV10 refined the lowest, so it gives the structures, bond lengths and charges. The other functionals' energies are single points on those structures, with hybrids only where the slab has a gap. A lower pose or path may exist, and only a few sorts of first reaction were searched. This method's transition states missed our check against measurements: r²SCAN+rVV10 put 18 of 19, mostly of small molecules on silicon and metals, lower against the gas than experiments do, and was off by 0.38 eV on average (76% of their mean size, or 3.7 decades in a rate at 250 °C), and rev-vdW-DF2 by 0.30 eV (59%). A second check judged r²SCAN+rVV10's mean errors by pass marks that we fixed beforehand. Its measurements are mostly of small molecules, and its desorptions mostly of weakly bound ones, near 200 K. The 55 free-energy barriers to desorption from metals were 22% off, mostly too high, which passes, but is no better than guessing one value for all (rev-vdW-DF2 was 30% off, mostly too low, and misses). Without Au and Ag r²SCAN+rVV10's error is 32%, which would miss. The 31 on bare oxides and graphite were 18% off, which passes (rev-vdW-DF2 was 29% off, and misses). The 20 prefactors of desorption were 1.5 decades off, mostly too high, which only just passes, but is no better than guessing one value for all. The 16 free-energy barriers to a first reaction on metals were 26% off, mostly too low, which misses (rev-vdW-DF2 was 26% off, mostly too low, and misses). The 14 free-energy barriers to a layer's decomposition on metals were 51% off, mostly too high, which misses, and is no better than guessing one value for all (rev-vdW-DF2 was 50% off, and misses). The worst was four times too high, in a perfect layer that left its fragments no free site, and 3 more layers gave no value. The 10 chances that a precursor reacts at a collision were 4.2 decades off, too high in 8, which misses, and is no better than guessing one value for all (rev-vdW-DF2 was 4.0 decades off, too high in 8, and misses). About half of those references are our estimates from the dose that saturates a face, whereas the calculation is for its best site. The 12 chances that H₂ or CH₄ reacts at a collision with a metal were 1.6 decades off, too high in 12, which passes (rev-vdW-DF2 was 1.0 decades off, too high in 10, and passes). The 43 full layers' densities were 27% off, which misses. On metals the outcome was right for 42 of 43 molecules that react on heating, and 18 of 27 that leave whole, which misses. Another 5 of its slowest cases hadn't ended. No rate was checked for a precursor of Mo, Ru or Hf, on a native oxide, or for any precursor on a layer. These are calculated steps on ideal slabs, and no forecast of whether or where a film grows, even where the methods agree. A rule that we built on such steps called 22 of 50 published cases of selective deposition rightly (44%), where always saying “no selectivity” gets 25."], "members": [{"member": "bare Mo(110)", "r²SCAN+rVV10": -2.34, "rev-vdW-DF2": -2.13, "optB88-vdW": -1.64}, {"member": "bare Ru(0001)", "r²SCAN+rVV10": -2.34, "rev-vdW-DF2": -2.0, "optB88-vdW": -1.44}, {"member": "bare W(110)", "r²SCAN+rVV10": -2.55, "rev-vdW-DF2": -2.17, "optB88-vdW": -1.6}]}]}